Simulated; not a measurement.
{"formula": "K2NpPuTe4", "space_group": "P2/m", "property": "refractive index and optical absorption", "method": {"name": "r²SCAN+rVV10 by independent particles, moved to HSE06's gap, without excitons, local fields, phonons or spin–orbit coupling", "program": "dft", "known_error": "We have no test on magnets, and in our tests on 54 other crystals with direct gaps over 1.2 eV, it missed the refractive index measured below the gap by 3% on average."}, "notes": ["Spin–orbit coupling, which is left out, splits a partly filled f shell, and may change the gap and this spectrum markedly.", "The onsets share the error of HSE06's gap. We have no test on such magnets, and in our tests on four magnetic dioxides of actinides HSE06 missed the measured gap by 0.3 eV on average.", "Coordinates of k are in the reciprocal axes of the conventional cell.", "The remaining notes are on the crystal's structure and ground state.", "A partly filled 5f shell has several states in r²SCAN, and a calculation can end in one that is up to 0.1 eV per atom above the lowest, with another gap and another ranking of the magnetic orders.", "The ground state's moments on neptunium and plutonium are the spins alone, without the orbital moments that spin–orbit coupling brings. The real moments on neptunium and plutonium, and their order, may be quite different, or they may vanish.", "Spin–orbit coupling, which is left out, splits the 5f bands of neptunium and plutonium, and may change the band gap markedly.", "r²SCAN+rVV10 can choose the wrong magnetic order, or give one to a crystal that really has none."], "caution": "The crystal's structure or ground state is in some doubt; see the notes after the results.", "values": {"refractive_index_at_long_wavelengths": 2.52, "electronic_permittivity": 6.37, "refractive_index_at_589_nm": 2.53, "refractive_index_at_589_nm_by_polarisation": {"at 4° from a": 1.94, "nearly perpendicular to the ab plane": 2.49, "along b": 3.09}, "birefringence_at_long_wavelengths": 0.325, "birefringence_at_589_nm": 1.146, "abbe_number": null, "onset_of_direct_absorption_at_1_per_μm_eV": 1.74, "onset_above_band_gap_eV": 0.02, "onset_of_direct_absorption_at_10_per_μm_eV": 1.92, "direct_absorption_at_589_nm_per_μm": 11, "efficiency_of_an_ideal_solar_cell_0.5_μm_thick_by_direct_absorption_percent": 27.9}, "structure": {"cell": {"a": 7.861, "b": 4.53, "c": 8.352, "beta": 89.93}, "sites": [["K", "1a", 0, 0, 0], ["K", "1e", 0.5, 0.5, 0], ["Np", "1c", 0, 0, 0.5], ["Pu", "1h", 0.5, 0.5, 0.5], ["Te", "2m", 0.3336, 0, 0.7128], ["Te", "2n", 0.1666, 0.5, 0.2859]], "relaxed_in": "r²SCAN+rVV10", "starting_structure": "a calculated one from the Alexandria database"}, "ground_state": {"method": "r²SCAN+rVV10", "program": "dft", "energy_above_hull_meV_per_atom": 32, "magnetic_order": "ferromagnetic", "kind_of_order_is_decided_in_this_method": false}, "notes_on_the_results": {"notes": ["Every transition is moved up by 0.92 eV, which makes the least direct gap 1.72 eV, as in HSE06. That is also its band gap.", "The transition across r²SCAN+rVV10's least direct gap, at the zone-boundary point k = (0, 0.5, 0), is forbidden or nearly so: its Kane energy 2|p|²/m is under 0.01 eV. The first transition at that point whose mean Kane energy is 1 eV or more lies 2.75 eV higher.", "Some polarisation reaches 1 per μm at 1.73 eV, and at 2.26 eV all of them do, a spread of 0.53 eV. The first polarisation lies at 4° from a and the last at 11° from c, 75° apart.", "Up to 9 eV, the mean ε₂, smoothed by 0.1 eV, has peaks of 4.1 at 2.0 eV, 3.1 at 2.5 eV, 3.5 at 3.2 eV and 9.1 at 6.6 eV.", "Light of 589 nm lies above the direct gap, so the index there is the real part of a complex one, which we haven't tested and which can change fast with the wavelength. The mean index doesn't rise from 656 nm to 486, where it is 3.29 and 2.55, so it has no Abbe number.", "Sunlight (AM1.5G) offers 21.9 mA/cm² above the band gap of 1.72 eV, of which a film 500 nm thick on a mirror, with no reflection at its front, absorbs 21.4. With only the radiative loss of a perfect absorber with that gap, a film's efficiency would be 27.9%. That is as uncertain as the absorption near the edge.", "The shift exceeds the gap that it corrects, so the strength of the absorption near the edge is uncertain. Where that absorption is strong, the index is uncertain too, even at long wavelengths. In a magnet one shift for all transitions is crude, and those within an ion's own shell, which colour many such crystals, are missing. With Np and Pu, spin–orbit coupling could lower the edge by anything from almost nothing to about 1.2 eV, and no value from this spectrum is corrected for that. If p, d or f levels of Np, Pu and Te form a band edge, spin–orbit coupling mixes them, which can brighten a weak or forbidden transition, though not one that parity forbids, and can shrink the spread between polarisations. r²SCAN+rVV10 misplaces the f levels of Np and Pu, so the transitions from or to them are unreliable.", "The remaining notes are on the crystal's structure and ground state.", "The magnetic order is undecided, since the lowest states are too close to rank with confidence.", "The magnetic order is in doubt, since the runs that ranked the orders may have filled the orbitals differently.", "In r²SCAN+rVV10, a gap as narrow as this crystal's is often half the real one, or less."]}, "run_times": {"this_property": ["HSE06 single point with band energies, 2 runs (8 atoms, 45 k-points, bands at 7 k-points, spin-polarised): 15 to 25 min each on 16 vCPUs (Intel Xeon).", "PBEsol+U single point, 2 runs (8 atoms, 8 k-points, spin-polarised): 16 s to 3.2 min each on 4 vCPUs (Intel Xeon).", "PBEsol+U search for the lowest filling of the orbitals (8 atoms, 8 k-points, spin-polarised, light settings): 3.2 min on 4 vCPUs (Intel Xeon).", "r²SCAN+rVV10 single point with independent-particle optics, 2 runs (8 atoms, 128 k-points, spin-polarised): 6.9 min (1 k-point for the optics, 39 empty bands) and 18 min (75 empty bands, k·p interpolation between the k-points) on 16 vCPUs (Intel Xeon).", "Together these used 18 vCPU-hours."]}}